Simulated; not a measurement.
{"formula": "Sr6IrPd", "space_group": "C2/m", "property": "relaxed structure and formation energy", "method": {"name": "r²SCAN+rVV10", "program": "our DFT code", "known_error": "On layered crystals in our tests, it missed measured formation enthalpies by 0.08 eV per atom and volumes by 1.9% on average. Its competing phases and elements may have used any of our builds. Put on one zero, their energies agreed within 0.13 meV per atom in nine of ten, but about one magnetic run in fifty ended in another state."}, "notes": ["A learned potential took the relaxation's first steps, and DFT finished it. No distortion of lower symmetry was looked for, except any that an order of spins or orbitals brings, so the crystal may be unstable against one.", "The values with spin–orbit coupling rest on a further run, with no atom moved. All the others leave it out. In our tests on six compounds, our DFT code and VASP differed by 0.01 eV per atom on average in the coupling's effect on the formation energy.", "The hull is built from a list of measured and predicted phases of these elements, in the same method. Most of those were relaxed by a learned potential and then loosely by DFT, which in a few left the potential's cell as it was.", "In our tests the cohesive energies of 22 transition metals missed by 0.4 eV per atom on average, and a compound carries its elements' errors in proportion.", "The states at the Fermi level are averaged over about 0.1 eV.", "A label such as Sr1 counts that element's sites, in the structure's order.", "Our list of phases has no other structure of this formula, so none was compared."], "caution": "Some of these results are doubtful; see the notes after them.", "values": {"formation_energy_eV_per_atom": -0.226, "energy_above_hull_meV_per_atom": 36, "cohesive_energy_eV_per_atom": 3.19, "band_gap_eV": 0.0, "states_at_fermi_level_per_eV_per_atom": 0.54, "unenhanced_sommerfeld_coefficient_mJ_per_K2_per_mol_of_atoms": 1.28, "density_g_per_cm3": 4.11, "volume_Å3_per_atom": 41.68, "magnetic_order": "none", "formation_energy_with_spin_orbit_eV_per_atom": -0.207, "band_gap_with_spin_orbit_eV": 0.0, "states_at_fermi_level_with_spin_orbit_per_eV_per_atom": 0.56, "dimensions_of_bonding": 2, "is_polar": false, "nearest_neighbours_Å": {"Sr–Ir": 2.92, "Sr–Pd": 3.02}, "neighbours": {"Sr1": "1 Ir at 2.93 Å and 1 Pd at 3.04 Å (Ir–Sr–Pd 179°)", "Sr2": "1 Ir at 2.92 Å and 1 Pd at 3.02 Å (Ir–Sr–Pd 95°)", "Ir": "6 Sr (4 at 2.92 and 2 at 2.93 Å) [octahedron, angles 86 to 94°]", "Pd": "6 Sr (4 at 3.02 and 2 at 3.04 Å) [octahedron, angles 83 to 97°]"}, "lowest_mixture_of_other_formulas": [{"formula": "Sr6Ir", "space_group": "Pnma", "share_of_atoms": 0.467, "formation_energy_eV_per_atom": -0.128, "structure_is_from": "Alexandria"}, {"formula": "Sr7Pd3", "space_group": "Pnma", "share_of_atoms": 0.417, "formation_energy_eV_per_atom": -0.401, "structure_is_by_analogy": true}, {"formula": "SrIr", "space_group": "P6_3/mmc", "share_of_atoms": 0.117, "formation_energy_eV_per_atom": -0.297, "structure_is_by_analogy": true}], "energy_above_that_mixture_meV_per_atom": 36}, "structure": {"cell": {"a": 7.417, "b": 12.713, "c": 7.407, "beta": 107.28}, "sites": [["Sr", "4i", 0.2482, 0, 0.7574], ["Sr", "8j", 0.2398, 0.1574, 0.245], ["Ir", "2a", 0, 0, 0], ["Pd", "2d", 0, 0.5, 0.5]], "relaxed_in": "r²SCAN+rVV10", "before_relaxation": {"source": "a calculated one from the Alexandria database", "space_group": "C2/m", "cell": {"a": 7.479, "b": 12.743, "c": 7.467, "beta": 107.45}, "sites": [["Sr", "4i", 0.2484, 0, 0.7581], ["Sr", "8j", 0.239, 0.1586, 0.245], ["Ir", "2a", 0, 0, 0], ["Pd", "2d", 0, 0.5, 0.5]]}}, "notes_on_the_results": {"notes": ["The strongest bonds, judged by their lengths, form layers, and the shortest contact between those is Sr–Sr at 4.36 Å.", "The formation energy is relative to fcc Sr (ferromagnetic in r²SCAN+rVV10, unlike the real metal; the moments lower that metal by about 8 meV per Sr atom), fcc Ir and fcc Pd (ferromagnetic in r²SCAN+rVV10, unlike the real metal; the moments lower that metal by about 10 meV per Pd atom).", "No moments survive from a start with parallel spins.", "The Sr–Sr contact of 4.36 Å isn't counted as a bond, but is at most 5% longer than the bonds in Sr metal, so the crystal's bonding may well be three-dimensional after all."]}, "run_times": {"relaxation_and_ground_state": ["The learned potential PET-MAD, first guess at the structure, which DFT may not use (8 atoms): 17 s on 4 vCPUs (AMD EPYC).", "Our DFT code, r²SCAN+rVV10 single point, 2 runs (8 atoms): 10 s (96 k-points, light settings) and 32 s (3×3×3 k-mesh, spin-polarised) on 4 vCPUs (AMD EPYC).", "Our DFT code, r²SCAN+rVV10 single point (8 atoms, 96 k-points, spin-polarised, light settings): 11 s on 16 vCPUs (AMD EPYC).", "Our DFT code, r²SCAN+rVV10 relaxation, 2 runs (8 atoms): 12 s (5×5×5 k-mesh, 5 steps) and 19 s (288 k-points, 4 steps) on 16 vCPUs (AMD EPYC).", "Our DFT code, r²SCAN+rVV10 single point with band energies (8 atoms, 135 k-points, bands at 209 k-points): 13 s on 16 vCPUs (AMD EPYC).", "Our DFT code, r²SCAN+rVV10 single point with density of states (8 atoms, 63 k-points, 504-point k-mesh for the density of states): 11 s on 16 vCPUs (AMD EPYC).", "Our DFT code, r²SCAN+rVV10+SOC single point with density of states (8 atoms, 63 k-points, 504-point k-mesh for the density of states): 31 s on 16 vCPUs (AMD EPYC).", "Together these used 30 vCPU-minutes."]}}